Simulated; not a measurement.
{"series": "Zr(CH3)(Cp)* → Zr(CH3)* + (Cp)* (Cp is cyclopentadienyl, C5H5), on the clean faces of conductors", "what_changes": "the face", "about": "These values are gathered from the members' own records, and the series may have further members that aren't given here. A pair of members is compared in the methods that have both. The methods disagree on it if two put it in opposite orders, each by more than any stated margin, and it's otherwise too close to tell if one is within that margin. Signs are counted likewise. A percentage is null where the mean size is within the margin. Agreement between methods doesn't show that they're right.", "quantities": [{"quantity": "the reaction's energy, in eV", "methods_and_checks": ["Plane-wave PAW DFT. rev-vdW-DF2 made the structures and vibrations, from starts that learned potentials proposed, and r²SCAN+rVV10, optB88-vdW and RPBE are single points on those structures. optB88-vdW is close kin to rev-vdW-DF2, so their agreement shows little, and RPBE has no dispersion, so it binds large fragments too weakly. A star marks what is adsorbed. Each fragment is alone in its cell on a clean face, where a film that grows is crowded and rough. Energies are electronic, with no zero-point energy unless they say so. Against 9 binding energies of H, O and small molecules on Ru, Rh and Ir, derived from measurements, the mean absolute error was 0.33 eV (29% of the mean size) in rev-vdW-DF2, 0.49 (43%) in r²SCAN+rVV10, 0.33 (29%) in optB88-vdW and 0.29 (25%) in RPBE. In rev-vdW-DF2, all of them were too strong. RPBE's error is mostly that of NH₃ and two alkanes, which it binds too weakly or not at all. In rev-vdW-DF2, 7 differences between them of over 0.2 eV (0.61 on average) were 25% off, and 100% had the right sign. So rev-vdW-DF2 missed our pass mark (0.2 eV and 25%, with differences under 50% off and 85% right in sign). Trends between faces are barely tested. No measured case had a halogen, a precursor or a large ligand, or was on Mo or a compound. In all 26 whole reactions that were checked against tabulated enthalpies (of metal halides, carbonyls and RuO₄), all four methods put the way from the gaseous precursor to the film too far uphill, by a mean 1.6 to 1.9 eV a molecule (47% to 57% of the mean size). Their spread doesn't show this error, and how it's shared among the steps is unknown."], "members": [{"member": "D0₂₃-ZrAl₃(110)", "rev-vdW-DF2": 1.54, "r²SCAN+rVV10": 1.65, "optB88-vdW": 1.48, "RPBE": 1.29}, {"member": "ZrSi₂(021)", "rev-vdW-DF2": 1.24, "r²SCAN+rVV10": 1.27, "optB88-vdW": 1.21, "RPBE": 1.16}], "agreement": {"margin": 0.05, "all methods but RPBE": {"on_each_member's_sign": {"agree": 2, "disagree": 0}, "on_each_pair's_order": {"agree": 1, "disagree": 0}}, "all methods": {"on_each_member's_sign": {"agree": 2, "disagree": 0}, "on_each_pair's_order": {"agree": 1, "disagree": 0}}, "r²SCAN+rVV10 against rev-vdW-DF2": {"on_each_member's_sign": {"agree": 2, "disagree": 0}, "on_each_pair's_order": {"agree": 1, "disagree": 0}, "mean_difference": 0.07, "mean_absolute_difference_as_percent_of_the_mean_size": 5.0, "mean_absolute_difference_in_changes_between_members_as_percent_of_their_mean_size": 26.7}, "optB88-vdW against rev-vdW-DF2": {"on_each_member's_sign": {"agree": 2, "disagree": 0}, "on_each_pair's_order": {"agree": 1, "disagree": 0}, "mean_difference": -0.045, "mean_absolute_difference_as_percent_of_the_mean_size": 3.2, "mean_absolute_difference_in_changes_between_members_as_percent_of_their_mean_size": 10.0}, "RPBE against rev-vdW-DF2": {"on_each_member's_sign": {"agree": 2, "disagree": 0}, "on_each_pair's_order": {"agree": 1, "disagree": 0}, "mean_difference": -0.165, "mean_absolute_difference_as_percent_of_the_mean_size": 11.9, "mean_absolute_difference_in_changes_between_members_as_percent_of_their_mean_size": 56.7}}}, {"quantity": "the barrier, as the rise from the reactants to the highest of them, the top and the products, in eV", "methods_and_checks": ["Plane-wave PAW DFT. rev-vdW-DF2 made the structures and vibrations, from starts that learned potentials proposed, and r²SCAN+rVV10, optB88-vdW and RPBE are single points on those structures. optB88-vdW is close kin to rev-vdW-DF2, so their agreement shows little, and RPBE has no dispersion, so it binds large fragments too weakly. A star marks what is adsorbed. Each fragment is alone in its cell on a clean face, where a film that grows is crowded and rough. Energies are electronic, with no zero-point energy unless they say so. Against 15 barriers of small molecules on Ru, Rh, Ir and NiAl, derived from measurements (three are those of functionals that match molecular beams, one of them RPBE), the mean absolute error was 0.41 eV (46% of the mean size) in rev-vdW-DF2, 0.50 (55%) in r²SCAN+rVV10, 0.35 (39%) in optB88-vdW and 0.16 (18%) in RPBE. On average rev-vdW-DF2 put the 7 from the gas 0.56 eV (77%) too low, the 5 splittings on the surface 0.29 eV (31%) too low and the 3 recombinations 0.28 eV (22%) too high. In rev-vdW-DF2, 29 differences between them of over 0.2 eV (0.87 on average) were 58% off, and 86% had the right sign. So rev-vdW-DF2 missed our pass mark (0.2 eV and 25%, with differences under 50% off and 85% right in sign). RPBE met it. Trends between faces are barely tested. No measured case had a halogen, a precursor or a large ligand, or was on Mo or a silicide. In all 26 whole reactions that were checked against tabulated enthalpies (of metal halides, carbonyls and RuO₄), all four methods put the way from the gaseous precursor to the film too far uphill, by a mean 1.6 to 1.9 eV a molecule (47% to 57% of the mean size). Their spread doesn't show this error, and how it's shared among the steps is unknown."], "members": [{"member": "D0₂₃-ZrAl₃(110)", "rev-vdW-DF2": 2.4, "r²SCAN+rVV10": 2.63, "optB88-vdW": 2.33, "RPBE": 2.32}, {"member": "ZrSi₂(021)", "rev-vdW-DF2": 2.14, "r²SCAN+rVV10": 2.28, "optB88-vdW": 2.05, "RPBE": 1.96}], "agreement": {"margin": 0.05, "all methods but RPBE": {"on_each_member's_sign": {"agree": 2, "disagree": 0}, "on_each_pair's_order": {"agree": 1, "disagree": 0}}, "all methods": {"on_each_member's_sign": {"agree": 2, "disagree": 0}, "on_each_pair's_order": {"agree": 1, "disagree": 0}}, "r²SCAN+rVV10 against rev-vdW-DF2": {"on_each_member's_sign": {"agree": 2, "disagree": 0}, "on_each_pair's_order": {"agree": 1, "disagree": 0}, "mean_difference": 0.185, "mean_absolute_difference_as_percent_of_the_mean_size": 8.1, "mean_absolute_difference_in_changes_between_members_as_percent_of_their_mean_size": 34.6}, "optB88-vdW against rev-vdW-DF2": {"on_each_member's_sign": {"agree": 2, "disagree": 0}, "on_each_pair's_order": {"agree": 1, "disagree": 0}, "mean_difference": -0.08, "mean_absolute_difference_as_percent_of_the_mean_size": 3.5, "mean_absolute_difference_in_changes_between_members_as_percent_of_their_mean_size": 7.7}, "RPBE against rev-vdW-DF2": {"on_each_member's_sign": {"agree": 2, "disagree": 0}, "on_each_pair's_order": {"agree": 1, "disagree": 0}, "mean_difference": -0.13, "mean_absolute_difference_as_percent_of_the_mean_size": 5.7, "mean_absolute_difference_in_changes_between_members_as_percent_of_their_mean_size": 38.5}}}]}